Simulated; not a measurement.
{"formula": "ScNb5C5", "space_group": "C2/m", "property": "orbital make-up of the electronic states", "method": {"name": "r²SCAN, with Löwdin's projections of the states", "program": "our DFT code", "known_error": "In our tests on 61 crystals, our DFT code and VASP agreed within 0.05 eV on a centre and 1 point on a share nine times in ten, but another choice of orbitals often changes a share by 10 to 60% of itself, and typically moves a centre by 0.1 eV, or by 0.3 for an early metal's d and 0.7 for a metal's p."}, "notes": ["Our DFT code projects the states on free atoms' orbitals, made orthogonal by Löwdin's method, and our own script averages over energy, so counts and shares are approximate.", "A shell's centre is the mean energy of the middle 80% of its filled states, over all its element's atoms, and its marks are the means around their 10% and 90% points. Its count includes its share of the bonds, so a formally empty shell has one too.", "Energies are from the Fermi level, and states are counted down to −17 eV. A shell may have gaps between its marks, so its centre is a mean and needn't be a level. Weight in a distant band can pull a mark far out, and the centre too.", "Densities of states are of both spins, and are converged to about 5%, except beside narrow peaks and in dips. Those at the Fermi level are averaged over about 0.1 eV, so beside a steep edge they take in its tail.", "The rest of the states lies in shells that aren't named, such as most elements' outer s, or in no orbital, as between the atoms. Most metals' empty p shells aren't projected on, so their neighbours' counts and shares take in part of that weight.", "The d shell of Sc is wide enough to take in part of the neighbours' states, so its weight in the filled states and at the Fermi level can be too high."], "structure": {"cell": {"a": 9.977, "b": 4.514, "c": 6.319, "beta": 108.59}, "sites": [["Sc", "2a", 0, 0, 0], ["Nb", "2c", 0, 0, 0.5], ["Nb", "4i", 0.3281, 0, 0.6699], ["Nb", "4i", 0.3298, 0, 0.1581], ["C", "2b", 0, 0.5, 0], ["C", "4i", 0.1679, 0, 0.3396], ["C", "4i", 0.1713, 0, 0.8315]], "relaxed_in": "r²SCAN", "starting_structure": "a calculated one from the Alexandria database"}, "values": {"filled_shells": {"Sc 3d": {"electrons_per_atom": 1.9, "centre_eV": null, "lower_mark_eV": null, "upper_mark_eV": -1.4}, "Nb 4d": {"electrons_per_atom": 3.9, "centre_eV": null, "lower_mark_eV": null, "upper_mark_eV": -0.7}, "C 2p": {"electrons_per_atom": 3.2, "centre_eV": -3.85, "lower_mark_eV": -5.6, "upper_mark_eV": -1.9}}, "states_at_the_fermi_level_per_eV_per_atom": 0.33, "mean_states_per_eV_per_atom_in_ranges_from_the_fermi_level": {"−1.5 to 0 eV": 0.35, "−0.3 to 0 eV": 0.37, "0 to 0.3 eV": 0.31, "0 to 1.5 eV": 0.35}, "shares_at_the_fermi_level_percent": {"Nb 4d": 74, "C 2p": 19, "Sc 3d": 4, "the rest": 4}, "states_at_the_fermi_level_per_eV_per_atom_of_its_element": {"Sc 3d": 0.14, "Nb 4d": 0.54, "C 2p": 0.14}}, "ground_state": {"method": "r²SCAN", "program": "our DFT code", "energy_above_hull_meV_per_atom": 40, "magnetic_order": "none"}, "notes_on_the_results": {"notes": ["Part of Sc 3d lies far down, among the s bands, which pull its lower mark down to −9.7 eV, and can pull its centre too, which comes out at −3.65 eV, so neither is given as a value.", "Part of Nb 4d lies far down, among the s bands, which pull its lower mark down to −8.7 eV, and can pull its centre too, which comes out at −3.47 eV, so neither is given as a value.", "Within 1.5 eV of the Fermi level the density of states, per eV and atom and averaged over about 0.1 eV, is highest (0.48) at −1.35 eV. Within 1.5 eV of the Fermi level it is lowest (0.26) at −1.00 eV."]}, "run_times": {"this_property": ["Our DFT code, r²SCAN single point with density of states (11 atoms, 486 k-points, 2,816-point k-mesh for the density of states): 42 s on 16 vCPUs (AMD EPYC)."]}}